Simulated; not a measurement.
{"formula": "C10H6O4", "space_group": "Fdd2", "property": "refractive index and optical absorption", "method": {"name": "r²SCAN+rVV10 by independent particles, moved to HSE06's gap, without excitons, local fields, phonons or spin–orbit coupling", "program": "dft", "known_error": "In our tests on three crystals of molecules or rare-gas atoms the refractive index was 6 to 9% too high, partly because their relaxed cells are denser than the measured ones."}, "notes": ["Local fields, which are strong in a molecule or a molecular ion, would lower the index most along its bonds, and can halve the birefringence, though they hardly changed a carbonate's.", "The onsets rest on HSE06's gap, which is too narrow in such crystals, and leave out excitons, which lower a real edge and so take back much of that error, or reverse it. In our two tests, that gap lay 0.3 and 0.4 eV above the measured edge of absorption.", "Coordinates of k are in the reciprocal axes of the conventional cell.", "The remaining notes are on the crystal's structure and ground state.", "In a crystal of molecules, the gap in r²SCAN+rVV10 was typically 35 to 45% narrower than by G₀W₀ in our tests."], "values": {"refractive_index_at_long_wavelengths": 1.86, "electronic_permittivity": 3.46, "refractive_index_at_589_nm": 1.96, "refractive_index_at_589_nm_by_polarisation": {"along a": 2.21, "along b": 1.96, "along c": 1.67}, "birefringence_at_long_wavelengths": 0.432, "birefringence_at_589_nm": 0.531, "abbe_number": 9.8, "onset_of_direct_absorption_at_1_per_μm_eV": 3.28, "onset_above_band_gap_eV": 0.4, "onset_of_direct_absorption_at_10_per_μm_eV": 3.49, "direct_absorption_at_589_nm_per_μm": 0, "efficiency_of_an_ideal_solar_cell_0.5_μm_thick_by_direct_absorption_percent": 2.0}, "structure": {"cell": {"a": 14.665, "b": 29.849, "c": 3.541}, "sites": [["C", "16b", 0.0014, 0.0256, 0], ["C", "16b", 0.0357, 0.1782, 0.5906], ["C", "16b", 0.0799, 0.4521, 0.6219], ["C", "16b", 0.0873, 0.1426, 0.4733], ["C", "16b", 0.0891, 0.2167, 0.5269], ["H", "16b", 0.0324, 0.3234, 0.205], ["H", "16b", 0.0757, 0.1069, 0.473], ["H", "16b", 0.0723, 0.2511, 0.5884], ["O", "16b", 0.0692, 0.0451, 0.8772], ["O", "16b", 0.0814, 0.4063, 0.5911]], "relaxed_in": "r²SCAN+rVV10", "starting_structure": "a measured one from the Crystallography Open Database"}, "ground_state": {"method": "r²SCAN+rVV10", "program": "dft", "energy_above_hull_meV_per_atom": 351, "magnetic_order": "none"}, "notes_on_the_results": {"notes": ["Every transition is moved up by 0.94 eV, which makes the least direct gap 3.26 eV, as in HSE06. The band gap in HSE06 is 2.89 eV, and without phonons nothing is absorbed between the two.", "The transition across r²SCAN+rVV10's least direct gap, at a point near k = (0, 0, 0.52), is forbidden or nearly so: its Kane energy 2|p|²/m is under 0.01 eV. The first transition at that point whose mean Kane energy is 1 eV or more lies 0.72 eV higher.", "The polarisations' onsets lie close together: their spread, from where one reaches 1 per μm to where all do, is 0.02 eV.", "Up to 10 eV, the mean ε₂, smoothed by 0.1 eV, has 8 peaks, of which the lowest in energy and the most prominent are 5.4 at 4.0 eV, 2.7 at 5.2 eV, 2.9 at 7.1 eV and 2.5 at 8.1 eV.", "Sunlight (AM1.5G) offers 2.5 mA/cm² above the band gap of 2.89 eV, of which a film 500 nm thick on a mirror, with no reflection at its front, absorbs 0.9 by direct transitions. With only the radiative loss of a perfect absorber with that gap, a film's efficiency would be 2.0%. With so indirect a gap a real film also absorbs with a phonon's help, as silicon does, and could be far more efficient.", "The remaining notes are on the crystal's structure and ground state.", "Its volume ends 10% smaller and its cell's c ends 6% shorter than in the measured structure from which it began. The calculation leaves out thermal and zero-point expansion."]}, "run_times": {"this_property": ["HSE06 single point with band energies (40 atoms, 40 k-points, bands at 3 k-points): 49 s on 16 vCPUs (AMD EPYC).", "r²SCAN+rVV10 single point with independent-particle optics (40 atoms, 81 k-points, 166 bands, k·p interpolation between the k-points): 33 s on 16 vCPUs (AMD EPYC).", "r²SCAN+rVV10 single point with independent-particle optics (40 atoms, 81 k-points, 1 k-point for the optics, 52 empty bands): 24 s on 16 vCPUs (AMD EPYC).", "Together these used 28 vCPU-minutes."]}}